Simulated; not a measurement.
{"formula": "Ti3Sn", "space_group": "Cmcm", "property": "magnetic ground state among collinear orders", "method": {"name": "r²SCAN", "program": "dft", "known_error": "On metals with no moment on V to Ni or in an f shell in our tests, it told rightly whether a magnet has a net moment or is an antiferromagnet in 4 of 7, gave moments to 7 of 18 that have no magnetic order, and made weak magnets' moments several times too large."}, "notes": ["The moments are spins alone, and a site's is that within a sphere whose radius is about 0.4 of its atom's shortest bond.", "A label such as Ti1 counts that element's sites, in the structure's order.", "The values with spin–orbit coupling rest on a further run, with no atom moved and the spins started along c. All the others leave it out.", "r²SCAN can give a metal moments that are too large, or that the real one lacks, and can choose the wrong order."], "caution": "Some of these results are doubtful; see the notes after them.", "values": {"magnetic_order": "antiferromagnetic", "kind_of_order_is_decided_in_this_method": true, "net_moment_μB_per_formula_unit": 0.0, "site_moments_μB": {"Ti1": [0.95, -0.95], "Ti2": [0.19, -0.19]}, "with_spin_orbit": {"sizes_of_spin_moments_μB": {"Ti": {"from": 0.16, "to": 0.96}}}, "without_it_on_the_same_k_points": {"sizes_of_spin_moments_μB": {"Ti": {"from": 0.16, "to": 0.96}}}, "list_of_orders": [{"order": "spins opposed in none of the Ti–Ti pairs at 4.11 Å and all at 4.16 Å (0.8 μB on only 1/3 of the Ti)", "energy_meV_per_magnetic_atom": -29}, {"order": "spins opposed in 4/9 of the Ti–Ti pairs at 2.91 Å, 2/3 at 2.98 Å, all at 4.11 Å and all at 4.16 Å (0.7 μB on Ti)", "energy_meV_per_magnetic_atom": -24}, {"order": "spins opposed in 2/3 of the Ti–Ti pairs at 2.91 Å, none at 2.98 Å, all at 4.11 Å and all at 4.16 Å (0.6 μB on Ti)", "energy_meV_per_magnetic_atom": -13.6}, {"order": "spins opposed in 1/3 of the Ti–Ti pairs at 2.91 Å, all at 2.98 Å, all at 4.11 Å and all at 4.16 Å (0.6 μB on only 2/3 of the Ti)", "energy_meV_per_magnetic_atom": -11.4}, {"order": "no moments", "energy_meV_per_magnetic_atom": 0}]}, "structure": {"cell": {"a": 6.152, "b": 9.91, "c": 4.728}, "sites": [["Ti", "4c", 0, 0.1392, 0.25], ["Ti", "8g", 0.2408, 0.4086, 0.25], ["Sn", "4c", 0, 0.6675, 0.25]], "relaxed_in": "r²SCAN", "starting_structure": "a calculated one from the Materials Project"}, "ground_state": {"method": "r²SCAN", "program": "dft", "energy_above_hull_meV_per_atom": 0}, "notes_on_the_results": {"notes": ["By their coarse meshes of k-points, the list's energies can be several meV off.", "The crystal's relaxation began in space group P6_3/mmc with 8 atoms in the primitive cell, and didn't keep that symmetry.", "Spins are parallel out to 3.63 Å, and opposed in all of the Ti1–Ti1 pairs at 4.46 Å and in none at 4.73 Å. The spins form alternating (100) layers, 3.1 Å apart. In the usual hexagonal axes of the undistorted crystal, they are (110) layers.", "This is the lowest state found from 14 collinear starts. The list's distances and energies, per magnetic atom, are from rougher runs with fewer k-points, on the structure relaxed from parallel spins. The order that ends lowest has none at 2.91 Å, 2/3 at 2.98 Å, none at 4.11 Å and 2/3 at 4.16 Å opposed. With the two compared states relaxed and with the full k-points, this state lies 89 meV per magnetic atom below the state without moments. The list leaves out further states, from −10.8 up. The atoms that count as magnetic here are 1/3 of the Ti.", "This order ends lower than any in the list, after a relaxation that strains the crystal by up to 4.4% and shifts atoms by up to 0.26 Å."]}}